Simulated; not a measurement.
{"formula": "La3ONS2", "space_group": "C2/m", "property": "self-trapping of a carrier as a small polaron", "of": {"carrier": "electron"}, "method": {"name": "r²SCAN supercell at one k-point, searched from several distortions in PBEsol, with the carrier's self-interaction avoided by taking its energy from an orbital of the distorted, neutral cell and its forces from a run with a twentieth of it", "program": "VASP 6.6.1, with our DFT code for the permittivities", "known_error": "In 34 cases in oxides and halides, of which only three were free holes, it agreed with measurement on whether a carrier traps itself."}, "notes": ["Only a few of the crystal's bonds and sites were distorted, so a trap elsewhere isn't ruled out.", "The remaining notes are on the crystal's structure and ground state.", "The gap in r²SCAN is typically 20 to 30% too narrow, by our tests."], "caution": "Some of these results are doubtful; see the notes after them.", "values": {"trapping_energy_eV": 0.0}, "structure": {"cell": {"a": 15.88, "b": 4.091, "c": 10.07, "beta": 97.78}, "sites": [["La", "4i", 0.0447, 0, 0.2696], ["La", "4i", 0.2014, 0, 0.6706], ["La", "4i", 0.3854, 0, 0.0481], ["O", "4i", 0.4663, 0, 0.8565], ["N", "4i", 0.1013, 0, 0.8105], ["S", "4i", 0.2108, 0, 0.1552], ["S", "4i", 0.369, 0, 0.5235]], "relaxed_in": "r²SCAN", "starting_structure": "a calculated one, made by putting other elements into a structure from the Materials Project or the Crystallography Open Database and relaxing it with the learned potential PET-OMat"}, "ground_state": {"method": "r²SCAN", "program": "our DFT code", "energy_above_hull_meV_per_atom": 4, "magnetic_order": "none"}, "notes_on_the_results": {"notes": ["The supercell has 56 atoms, and its images lie 10.0 Å apart. In that cell, at one mean-value k-point, away from Γ, VASP relaxed four starting distortions with PBEsol, in which none bound the electron, and then the likeliest of them with r²SCAN. In r²SCAN, at that k-point, the undistorted cell's lowest empty orbital is 86% on La and 7% on S, counting only what lies within spheres about the atoms, which would miss much of it if it is s-like.", "No self-trapped electron was found. From the likeliest starting structure it spread too far to count as localised in both functionals, even when the forces that it exerts on the atoms were artificially increased. So the trapping energy is given as 0. A large polaron, wider than the cell, isn't ruled out.", "A starting distortion around a single atom was calculated for La, and for no other element. Much of the conduction-band bottom lies on La, whose 4f levels r²SCAN puts too low, so the result is less certain than usual."]}, "run_times": {"this_property": ["Our DFT code, r²SCAN single point (14 atoms, 36 k-points): 15 s on 4 vCPUs (Intel Xeon).", "Our DFT code, r²SCAN DFPT Γ-point phonons, permittivity and Born charges with their ground state (14 atoms, 60 k-points, further k-points of its own for the field's response): 52 s on 16 vCPUs (AMD EPYC).", "pydefect, finite-size charge corrections: 2 s on 4 vCPUs (Intel Xeon)."]}}